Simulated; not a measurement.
{"formula": "Ca2ZrTiGe2O10", "space_group": "P-1", "property": "Seebeck coefficient against doping and temperature", "of": {"carriers": "holes"}, "method": {"name": "Boltzmann equation at a constant relaxation time, on HSE06's bands with spin–orbit coupling, as our own script fitted them to its levels and r²SCAN's", "program": "The DFT code and BoltzTraP2 26.3.1", "known_error": "In our only tests with gaps over 1 eV in r²SCAN, on three oxides and TiCoSb, whose gaps reach 2.2 eV, it fell short of all 14 measured coefficients, typically by a third."}, "notes": ["BoltzTraP2 interpolated the bands from 368 k-points that symmetry leaves distinct, and misses further points near the edges by about 3 meV.", "Each mass is that of one parabolic band with as many holes and the same conductivity or Seebeck coefficient.", "The values without an axis are for grains of all orientations side by side. In so low a symmetry the axes are the conductivity's principal ones, which are found anew at each doping and temperature.", "While one sign of carrier conducts, the coefficient depends on how the relaxation time changes with energy, and not on its length. The second set of values has scattering in proportion to the density of states, which in doped crystals missed measurements by more, nearly always falling short, and sometimes had the wrong sign.", "Doping only moves the Fermi level in the static crystal's bands, which is crude at 10²¹ per cm³. Phonon drag and polarons are left out, and whether the crystal can be so doped or so heated isn't calculated.", "The remaining notes are on the crystal's structure and ground state.", "In a wide-gap oxide of Ti, V, Nb, Ta, Mo or W, the gap in r²SCAN is typically 0 to 15% below the measured edge of absorption, by our tests."], "caution": "Some of these results are doubtful; see the notes after them.", "values": {"net_doping_per_cm3": [1e+18, 1e+19, 1e+20, 1e+21], "seebeck_coefficient_microvolt_per_K": {"300 K": [669, 471, 275, 104], "600 K": [762, 564, 367, 182], "900 K": [817, 619, 421, 229]}, "seebeck_coefficient_with_scattering_by_density_of_states_microvolt_per_K": {"300 K": [622, 424, 230, 53], "600 K": [701, 503, 306, 117], "900 K": [756, 558, 360, 168]}, "seebeck_coefficient_by_axis_microvolt_per_K": {"best conducting": {"300 K": [667, 468, 272, 102], "600 K": [761, 562, 365, 182], "900 K": [818, 620, 423, 232]}, "second": {"300 K": [676, 477, 281, 110], "600 K": [768, 570, 372, 185], "900 K": [816, 617, 419, 224]}, "third": {"300 K": [668, 470, 275, 105], "600 K": [760, 562, 365, 178], "900 K": [816, 618, 420, 228]}}, "conductivity_over_relaxation_time_1e18_per_ohm_m_s": {"300 K": [0.01, 0.1, 1.0, 8.7], "600 K": [0.0078, 0.078, 0.77, 6.9], "900 K": [0.006, 0.06, 0.6, 5.5]}, "conductivity_over_relaxation_time_by_axis_1e18_per_ohm_m_s": {"best conducting": {"300 K": [0.018, 0.18, 1.8, 15], "600 K": [0.014, 0.14, 1.3, 12], "900 K": [0.011, 0.11, 1.0, 9.7]}, "second": {"300 K": [0.0082, 0.082, 0.81, 7.2], "600 K": [0.0065, 0.065, 0.64, 5.9], "900 K": [0.0051, 0.051, 0.5, 4.7]}, "third": {"300 K": [0.0044, 0.044, 0.43, 3.7], "600 K": [0.0033, 0.033, 0.32, 2.9], "900 K": [0.0025, 0.025, 0.25, 2.3]}}, "fermi_level_below_the_valence_band_top_eV": {"300 K": [-0.14, -0.08, -0.02, 0.07], "600 K": [-0.34, -0.22, -0.1, 0.03], "900 K": [-0.57, -0.39, -0.21, -0.02]}, "conductivity_mass_in_electron_masses": {"300 K": [2.7, 2.7, 2.8, 3.3], "600 K": [3.6, 3.6, 3.7, 4.1], "900 K": [4.7, 4.7, 4.7, 5.1]}, "seebeck_mass_in_electron_masses": {"300 K": [3.9, 3.9, 3.9, 3.8], "600 K": [4.0, 4.0, 4.0, 4.1], "900 K": [4.1, 4.1, 4.1, 4.1]}, "highest_power_factor_over_relaxation_time_1e10_W_per_m_K2_s": {"300 K": 10, "600 K": 23, "900 K": 29}, "doping_at_that_power_factor_per_cm3": {"300 K": 4e+20, "600 K": 1e+21, "900 K": 1e+21}, "seebeck_coefficient_at_that_power_factor_microvolt_per_K": {"300 K": 156, "600 K": 182, "900 K": 229}, "gap_of_these_bands_eV": 4.94}, "structure": {"cell": {"a": 5.479, "b": 5.728, "c": 7.316, "alpha": 104.93, "beta": 101.63, "gamma": 107.1}, "sites": [["Ca", "2i", 0.3356, 0.6772, 0.7063], ["Zr", "1a", 0, 0, 0], ["Ti", "1b", 0, 0, 0.5], ["Ge", "2i", 0.3248, 0.6865, 0.2538], ["O", "2i", 0.0921, 0.9405, 0.7389], ["O", "2i", 0.0769, 0.6773, 0.3764], ["O", "2i", 0.2855, 0.3766, 0.1091], ["O", "2i", 0.3187, 0.8858, 0.1101], ["O", "2i", 0.3821, 0.2315, 0.55]], "relaxed_in": "r²SCAN", "starting_structure": "a calculated one from the Materials Project"}, "ground_state": {"method": "r²SCAN", "program": "dft", "energy_above_hull_meV_per_atom": 5, "magnetic_order": "none"}, "notes_on_the_results": {"notes": ["The bands are r²SCAN's, corrected by a fit to HSE06's own levels at 40 k-points. Near the edges the fit misses a point that is left out of it by about 4 meV, on average.", "The bands have a gap of 4.94 eV, against a gap of 3.65 eV in r²SCAN with spin–orbit coupling.", "Within 0.3 eV of their top, the valence bands have maxima at a point near k = (0.15, 0.31, −0.43) (2 valleys) and at Γ (one valley, 0.15 eV lower). Here k is in the reciprocal axes of the conventional cell. Valleys with a barrier of under 15 meV between them count as one.", "The highest power factor is sought among the dopings of 10¹⁷ to 10²¹ per cm³ that give the coefficient the carriers' own sign, and leave the Fermi level within 0.5 eV of the gap. At 600 and 900 K it is still rising at one of those limits."]}, "run_times": {"this_property": ["r²SCAN+SOC single point with band energies, 6 runs (16 atoms, 60 k-points): from 17 s (bands at 10 k-points) to 45 s (bands at 102 k-points) on 16 vCPUs, summing to 3.4 min.", "Gaussian-process model of a hybrid's correction to the bands, 3 runs: 3 s each on 4 vCPUs (Intel Xeon), summing to 9 s.", "HSE06+SOC single point with band energies, 2 runs (16 atoms, 18 k-points, light settings): 77 s (bands at 12 k-points) and 1.9 min (bands at 18 k-points) on 16 vCPUs.", "BoltzTraP2, band interpolation and Boltzmann transport (16 atoms, 14 bands, 368 irreducible k-points): 7 s on 4 vCPUs (Intel Xeon).", "BoltzTraP2, band interpolation and search for valleys (16 atoms, 14 bands, 368 irreducible k-points): 4 s on 4 vCPUs (Intel Xeon).", "Together these used 1.8 vCPU-hours."]}}